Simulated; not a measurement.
{"formula": "La3RhIn3Ge2", "space_group": "P-62m", "property": "plasma frequency and Fermi velocity", "method": {"name": "r²SCAN", "program": "The DFT code and BoltzTraP2 26.3.1", "known_error": "In our tests on 28 metals, its plasma frequencies missed the measured ones by 13% in the median and were mostly too high, most of all in the magnets Fe and FeSn, at 1.7 and 2.6 times the measured."}, "notes": ["BoltzTraP2 interpolated the bands from 96 irreducible k-points. The sums over the Fermi surface are at 300 K, without spin–orbit coupling. The plasma frequency is Drude's, unscreened. All electrons are taken to have one mean free path λ, which isn't calculated. Correlations that make electrons heavier are left out."], "values": {"plasma_frequency_eV": 2.36, "rms_fermi_velocity_1e5_m_per_s": 3.99, "resistivity_times_mean_free_path_1e-16_ohm_m2": 38.0, "lowest_plasma_frequency_eV": 2.03, "highest_plasma_frequency_eV": 2.9, "resistivity_times_mean_free_path_along_best_axis_1e-16_ohm_m2": 23.2, "resistivity_times_mean_free_path_along_worst_axis_1e-16_ohm_m2": 55.7}, "structure": {"cell": {"a": 7.539, "c": 4.501}, "sites": [["La", "3f", 0.4048, 0, 0], ["Rh", "1a", 0, 0, 0], ["In", "3g", 0.7649, 0, 0.5], ["Ge", "2d", "1/3", "2/3", 0.5]], "relaxed_in": "r²SCAN", "starting_structure": "a calculated one from the Alexandria database"}, "ground_state": {"method": "r²SCAN", "program": "dft", "energy_above_hull_meV_per_atom": 0, "magnetic_order": "none"}, "notes_on_the_results": {"notes": ["The plasma frequency is 2.03 eV in the ab plane and 2.90 along c, with a root mean square of 2.36. On their own k-mesh, these sums have 0.33 states per eV and atom at the Fermi level.", "The resistivity times λ is 55.7 × 10⁻¹⁶ Ω m² in the ab plane and 23.2 along c, with a harmonic mean of 38.0."]}, "run_times": {"this_property": ["r²SCAN single point with band energies (9 atoms, 243 k-points, bands at 42 k-points): 31 s on 4 vCPUs (AMD EPYC).", "r²SCAN single point with band energies, 2 runs (9 atoms, 243 k-points): 14 s (bands at 96 k-points) and 33 s (bands at 320 k-points) on 16 vCPUs (AMD EPYC).", "BoltzTraP2, band interpolation and Boltzmann transport, 2 runs (9 atoms, 6 bands): 3 s (42 irreducible k-points) and 4 s (96 irreducible k-points) on 4 vCPUs (AMD EPYC).", "Together these used 15 vCPU-minutes."]}}